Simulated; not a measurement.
{"formula": "C28H20Br2HgN8O2", "space_group": "P-1", "property": "spin–orbit splittings at the band edges", "method": {"name": "r²SCAN with spin–orbit coupling", "program": "dft", "known_error": "In our tests on 11 semiconductors with no atom heavier than tellurium, r²SCAN's split-off energies were typically 5% under the measured ones (in Carrier and Wei, arXiv:cond-mat/0403409), while its gaps are usually too narrow, and its spin splittings have had only one test against measurement (Sakano et al., arXiv:1205.3005)."}, "notes": ["The bands, and so the gap, were made self-consistent with spin–orbit coupling, with no atom moved.", "The crystal has an inversion, which with time reversal keeps every level twofold, so no band's spins are split.", "Coordinates of k are in the reciprocal axes of the conventional cell.", "The remaining notes are on the crystal's structure and ground state.", "The gap in r²SCAN+rVV10 is typically 20 to 30% too narrow, by our tests."], "caution": "Some of these results are doubtful; see the notes after them.", "values": {"r²SCAN_gap_without_the_coupling_eV": 1.83, "r²SCAN_gap_with_the_coupling_eV": 1.84, "valence_top_at": "zone-boundary point k = (0, 0.5, −0.5)", "conduction_bottom_at": "near k = (0, 0.17, −0.5)", "valence_spin_splitting_meV": 0, "valence_spin_splitting_coefficient_α_eV_Å": 0, "conduction_spin_splitting_meV": 0, "conduction_spin_splitting_coefficient_α_eV_Å": 0}, "structure": {"cell": {"a": 3.8, "b": 12.009, "c": 14.173, "alpha": 99.27, "beta": 90.89, "gamma": 90.61}, "sites": [["Hg", "1a", 0, 0, 0], ["C", "2i", -0.0024, 0.8959, 0.6616], ["C", "2i", 0.0158, 0.5637, 0.8015], ["C", "2i", 0.0369, 0.4776, 0.7216], ["C", "2i", 0.0421, 0.3037, 0.5709], ["C", "2i", 0.0741, 0.0953, 0.2415], ["C", "2i", 0.1016, 0.6321, 0.2733], ["C", "2i", 0.1281, 0.2075, 0.4042], ["C", "2i", 0.1332, 0.458, 0.1156], ["C", "2i", 0.1922, 0.4943, 0.6354], ["C", "2i", 0.1998, 0.4078, 0.5597], ["C", "2i", 0.1856, 0.0793, 0.7841], ["C", "2i", 0.2459, 0.6524, 0.1865], ["C", "2i", 0.2612, 0.5671, 0.1095], ["C", "2i", 0.2711, 0.0676, 0.6877], ["O", "2i", 0.3143, 0.2773, 0.3738], ["N", "2i", 0.0174, 0.2131, 0.4955], ["N", "2i", 0.0203, 0.9971, 0.8191], ["N", "2i", 0.1011, 0.717, 0.3494], ["N", "2i", 0.177, 0.9758, 0.6264], ["H", "2i", 0.1246, 0.8547, 0.4912], ["H", "2i", 0.1226, 0.6467, 0.7965], ["H", "2i", 0.1495, 0.3911, 0.0546], ["H", "2i", 0.2079, 0.1627, 0.2131], ["H", "2i", 0.2536, 0.1546, 0.8344], ["H", "2i", 0.3055, 0.5762, 0.63], ["H", "2i", 0.3144, 0.4175, 0.4924], ["H", "2i", 0.3432, 0.7363, 0.1818], ["H", "2i", 0.3736, 0.5843, 0.0435], ["H", "2i", 0.4214, 0.1331, 0.661], ["Br", "2i", 0.5657, 0.1709, 0.0259]], "relaxed_in": "r²SCAN+rVV10", "starting_structure": "a measured one from the Crystallography Open Database"}, "ground_state": {"method": "r²SCAN+rVV10", "program": "dft", "energy_above_hull_meV_per_atom": 231, "magnetic_order": "none"}, "notes_on_the_results": {"notes": ["Without the coupling, the valence edge at the zone-boundary point k = (0, 0.5, −0.5) has three levels within 277 meV. With it, the second pair of levels there lies 44 meV lower than the first, and the third 247 meV lower. The closest fit to one threefold level has a split-off energy of under 1 meV. That doesn't count as a value, since the fit misses one of the levels by 21 meV.", "Without the coupling, the conduction edge isn't a threefold level that lies clear of the other bands, so it gets no split-off energy.", "The remaining notes are on the crystal's structure and ground state.", "The crystal's relaxation moved far from the starting structure.", "Its volume ends 7% smaller than in the measured structure from which it began. The calculation leaves out thermal and zero-point expansion."]}, "run_times": {"this_property": ["r²SCAN single point, 2 runs (61 atoms): 10 s (16 k-points) and 21 s (72 k-points) on 16 vCPUs.", "r²SCAN single point with band energies, 2 runs (61 atoms, 16 k-points): 17 s (bands at 30 k-points) and 30 s (bands at 71 k-points) on 16 vCPUs.", "r²SCAN+SOC single point with band energies (61 atoms, 16 k-points, with a search for the band edges over many further k-points): 71 s on 16 vCPUs (Intel Xeon).", "Together these used 40 vCPU-minutes."]}}